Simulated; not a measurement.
{"formula": "TiWO4", "space_group": "P2/m", "property": "surface energy and band edges", "of": {"face": "(1 0 0)", "terminations": ["2 O, with O at 0.14 Å and TiW2 at 1.01 Å beneath it as cut", "O, with 2 O at 0.13 Å and Ti2W at 1.02 Å beneath it as cut"]}, "method": {"name": "r²SCAN+U (U = 1.4 eV on Ti and 3 eV on W) on a slab", "program": "dft", "known_error": "Magnets with a gap are untested, and on ten faces of other crystals ionisation energies were on average 0.8 eV too low in r²SCAN and 0.4 eV off in HSE06, and up to 1.7 and 1.1 too low. No slab in those tests had a U."}, "notes": ["Those differ slightly, which adds to the error of any difference between the runs, and can by itself fail a check.", "The slab was started in the crystal's magnetic order, and no other was tried at the face.", "The moments are sizes, for each element's outermost atoms, however deep those lie. Each is within a sphere whose radius is about 0.4 of its atom's shortest bond, so a change in that bond at the face changes the value by that alone.", "The cut breaks 7.1 Ti–O (1.93 to 2.01 Å) and 7.1 W–O (1.98 to 2.00 Å) bonds per nm², for the two new faces together.", "The slab's two sides differ, so its energy and stress are their means, and any pair of numbers is in the order of the terminations.", "The slab is bare and stoichiometric. A learned potential (PET-OMat) chose its cut and starting positions, from which r²SCAN+U relaxed it, with its middle held. A reconstruction may have been missed.", "The values leave out spin–orbit coupling.", "The remaining notes are on the crystal's structure and ground state.", "The gap in r²SCAN+U may be too narrow, but a U on Mo or W can also open a gap in a crystal that is really a metal.", "The magnetic orders were compared without spin–orbit coupling, which is strong on W, and can change which is lowest.", "r²SCAN+U can choose the wrong magnetic order, or give one to a crystal that really has none."], "caution": "Some of these results are doubtful; see the notes after them.", "structure": {"cell": {"a": 4.703, "b": 2.992, "c": 14.124, "beta": 90.36}, "sites": [["Ti", "1a", 0, 0, 0], ["Ti", "2n", 0.4983, 0.5, 0.1593], ["W", "1h", 0.5, 0.5, 0.5], ["W", "2m", -0.0026, 0, 0.3257], ["O", "2m", 0.2824, 0, 0.4298], ["O", "2m", 0.304, 0, 0.7746], ["O", "2m", 0.315, 0, 0.0956], ["O", "2n", 0.1849, 0.5, 0.9354], ["O", "2n", 0.2157, 0.5, 0.6033], ["O", "2n", 0.212, 0.5, 0.2569]], "relaxed_in": "r²SCAN+U (U = 1.4 eV on Ti and 3 eV on W)", "starting_structure": "a calculated one from the Materials Project", "slab": {"atoms": 180, "thickness_A": 23.5, "surface_cell": {"a": 5.98, "b": 14.43, "gamma": 78.1}}}, "values": {"mean_surface_energy_J_per_m2": 1.35, "ionisation_energy_eV": [5.68, 5.81], "electron_affinity_eV": [4.88, 5.01], "mean_tensile_surface_stress_averaged_over_directions_N_per_m": 1.4, "outer_atoms_move_out_from_slab_middle_A": [{"O": {"least": -0.03, "greatest": 0.31}}, {"O": {"least": 0.03, "greatest": 0.34}}], "moment_within_spheres_of_topmost_atoms_μB": [{"W": 0.7}, {"W": 0.69}], "their_moment_within_spheres_in_the_crystal_μB": [{"W": 0.85}, {"W": 0.86}]}, "ground_state": {"method": "r²SCAN+U", "program": "dft", "energy_above_hull_meV_per_atom": 13, "magnetic_order": "antiferromagnetic"}, "notes_on_the_results": {"notes": ["Relaxing moves O atoms by up to 1.4 Å, so the values are of a face that has rearranged, and may no longer end as it was cut.", "A calculation of the band edges in HSE06 failed.", "In the slab's middle, the orbitals that have a U started from the crystal's own filling. Near its faces they went on from a thinner slab's, which had started from that too. The free atoms were slightly shaken. Some or all of the outer W ions ended in another filling than the crystal's. The outer ions' other fillings weren't searched, and one may lie lower.", "The remaining notes are on the crystal's structure and ground state.", "In its magnetic order, a distortion shifts atoms by up to 0.01 Å, which is averaged out in the structure that is given.", "A U works against bonds between atoms of Mo or W, and favours moments in their place. In this crystal, atoms of Mo or W have moments, and their polyhedra share edges or faces. Not all such neighbours really bond. But if these do, their moments, their couplings and the gap may be false, and a form with shorter bonds may be more stable. An oxide may also seem much more stable than it is: of 36 with such moments, the U lowered the energy above the hull in 28, and by over 100 meV per atom in 11."]}, "run_times": {"this_property": ["The learned potential PET-OMat, first guess at the structure, which DFT may not use (36 atoms): 10 s on 4 vCPUs (AMD EPYC).", "The learned potential PET-OMat, screening and relaxations of candidate slabs, 6 runs: from 12 s (at most 96 atoms) to 23 min (at most 200 atoms, 12 faces) on 16 vCPUs (AMD EPYC), summing to 36 min.", "r²SCAN+U single point, 11 runs (spin-polarised): from 19 s (36 atoms, 9 k-points, cell with vacuum) to 16 min (144 atoms, 10 k-points, cell with vacuum) on 16 vCPUs, summing to 39 min.", "r²SCAN+U single point (180 atoms, 10 k-points, spin-polarised, cell with vacuum): 21 min on 32 vCPUs (AMD EPYC).", "r²SCAN+U relaxation in a fixed cell, 8 runs (spin-polarised): from 71 s (36 atoms, 16 k-points, cell with vacuum, 7 steps) to 55 min (144 atoms, 8 k-points, cell with vacuum, 22 steps) on 16 vCPUs, summing to 1.8 h.", "r²SCAN+U single point with band energies, 4 runs (spin-polarised): from 18 s (36 atoms, 24 k-points, bands at 1 k-point) to 21 min (180 atoms, 10 k-points, bands at 22 k-points, cell with vacuum) on 16 vCPUs (AMD EPYC), summing to 26 min.", "HSE06 single point with band energies (36 atoms, 24 k-points, bands at 2 k-points, spin-polarised): 3.0 min on 16 vCPUs (AMD EPYC).", "PBEsol+U single point, 2 runs (36 atoms, 9 k-points, spin-polarised): 16 to 17 s each on 4 vCPUs (AMD EPYC).", "PBEsol+U search for the lowest filling of the orbitals (36 atoms, 9 k-points, spin-polarised, light settings): 3.7 min on 4 vCPUs (AMD EPYC).", "HSE06 single point with band energies (36 atoms, 24 k-points, bands at 2 k-points, spin-polarised): 20 min on 16 vCPUs (AMD EPYC).", "HSE06 single point (36 atoms, 9 k-points, spin-polarised, cell with vacuum): 21 min on 16 vCPUs (AMD EPYC).", "HSE06 single point, with its SCF unconverged, 2 runs (108 atoms, 6 k-points, spin-polarised, cell with vacuum): 23 to 84 min each on 32 vCPUs (AMD EPYC).", "Together these used 136 vCPU-hours.", "These runs were for 3 cuts of its faces together."]}}